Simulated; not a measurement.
{"formula": "CsNaFe2Br8", "space_group": "P-1", "property": "Bader charges", "method": {"name": "r²SCAN+U+rVV10 (U = 2.5 eV on Fe), with Bader's analysis of the density", "program": "our DFT code", "known_error": "In our tests on over 100 crystals, our DFT code's and VASP's mean charges of an element differed by 0.01 e in the median, and by about 0.3 e at most, in perchlorates, where our DFT code's match a calculation with all the electrons."}, "notes": ["A Bader charge is not an oxidation state: in a salt it's usually smaller, and in an alloy it also counts how the atoms share the space.", "Our own script averages the atoms' charges, and gives any maximum of the density on a bond between two like atoms of a non-metal or metalloid to those atoms.", "The remaining notes are on the crystal's structure and ground state.", "In our tests on five chlorides and bromides, the gap in r²SCAN with a U was up to 1.5 eV too narrow.", "r²SCAN+U+rVV10 can choose the wrong magnetic order, or give one to a crystal that really has none."], "structure": {"cell": {"a": 6.621, "b": 6.765, "c": 10.234, "alpha": 80.78, "beta": 78.7, "gamma": 70.58}, "sites": [["Cs", "1a", 0, 0, 0], ["Na", "1b", 0, 0, 0.5], ["Fe", "2i", 0.4249, 0.3989, 0.2879], ["Br", "2i", 0.1956, 0.6937, 0.717], ["Br", "2i", 0.2717, 0.2594, 0.492], ["Br", "2i", 0.2922, 0.771, 0.2781], ["Br", "2i", 0.3701, 0.2856, 0.0958]], "relaxed_in": "r²SCAN+U+rVV10 (U = 2.5 eV on Fe)", "starting_structure": "a calculated one from the Alexandria database"}, "values": {"mean_charges_e": {"Cs": 0.88, "Na": 0.88, "Fe": 1.43, "Br": -0.58}, "mean_basin_volumes_Å3": {"Cs": 40.1, "Na": 9.6, "Fe": 12.4, "Br": 40.6}}, "ground_state": {"method": "r²SCAN+U+rVV10", "program": "our DFT code", "energy_above_hull_meV_per_atom": 36, "magnetic_order": "antiferromagnetic"}, "notes_on_the_results": {"notes": ["The basins leave out 5% of the cell, where the density is under 0.001 electrons per bohr³.", "The remaining notes are on the crystal's structure and ground state.", "The crystal's relaxation began in space group C2/m with 12 atoms in the primitive cell, and didn't keep that symmetry."]}, "run_times": {"this_property": ["Our DFT code, r²SCAN+U+rVV10 single point with Bader charges (24 atoms, 48 k-points, spin-polarised): 1.7 min on 16 vCPUs (Intel Xeon)."]}}